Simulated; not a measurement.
{"formula": "Cs2SrSnBr6", "space_group": "P4/mmm", "property": "Mössbauer parameters", "of": {"nucleus": "119Sn"}, "method": {"name": "r²SCAN+rVV10", "program": "dft", "known_error": "In our tests its isomer shifts missed 27 measured ones by 0.12 mm/s on average, and its splittings were typically a quarter off, and too large for tin(II)."}, "notes": ["The parameters are for atoms at rest. Velocities are for the γ ray of 23.87 keV. The splitting has the sign of eQVzz, for the excited level's tabulated quadrupole moment Q of −132 mb (Stone, IAEA, INDC(NDS)-0833, 2021).", "The isomer shift is against CaSnO₃ or SnO₂, from the density at the nucleus by a straight line that is fitted to the measured shifts of 27 sites. How well it ranks similar crystals hasn't been tested.", "Spin–orbit coupling is left out, which can move the gradients at and beside Sn. In our tests it moved some heavy elements' by next to nothing, and Bi's in Bi₂Se₃ by over half.", "The remaining notes are on the crystal's structure and ground state.", "The gap of a halide in r²SCAN+rVV10 is typically 25 to 35% too narrow, by our tests.", "With spin–orbit coupling a gap in r²SCAN+rVV10 is usually too narrow, so it needn't be nearer the real one than the gap without."], "structure": {"cell": {"a": 5.845, "c": 11.725}, "sites": [["Cs", "2g", 0, 0, 0.2558], ["Sr", "1c", 0.5, 0.5, 0], ["Sn", "1d", 0.5, 0.5, 0.5], ["Br", "2e", 0, 0.5, 0.5], ["Br", "2f", 0, 0.5, 0], ["Br", "2h", 0.5, 0.5, 0.2533]], "relaxed_in": "r²SCAN+rVV10", "starting_structure": "a calculated one from the Alexandria database"}, "values": {"sites": {"Sn": {"isomer_shift_mm_per_s": 4.11, "quadrupole_splitting_mm_per_s": -0.14, "Vzz_1e21_V_per_m2": 1.68, "asymmetry": 0, "Vzz_axis": "along c (towards a neighbouring Br)"}}}, "ground_state": {"method": "r²SCAN+rVV10", "program": "dft", "energy_above_hull_meV_per_atom": 34, "magnetic_order": "none"}, "notes_on_the_results": {"notes": ["By Löwdin's projections, Sn's valence shell holds 1.91 s and 1.51 p electrons, of which the p orbital along the axis of Vzz holds 0.49 electrons, and the two across it 0.51 each on average. These counts move charge from anions to cations, so they compare only between sites with like neighbours, and to about 0.03 electron. In our tests an imbalance of under 0.2 electron followed the gradient poorly. In a few test crystals an s electron was worth about +3.6 mm/s of shift, and a p electron −0.4."]}, "run_times": {"this_property": ["r²SCAN+rVV10 single point with electric field gradients (10 atoms, 100 k-points): 33 s on 4 vCPUs (Intel Xeon).", "r²SCAN+rVV10 single point (10 atoms, 100 k-points): 17 s on 4 vCPUs (Intel Xeon).", "Together these used 3.3 vCPU-minutes."]}}